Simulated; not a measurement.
{"formula": "Ti2FeNiPd2Al2", "space_group": "P-4m2", "property": "relaxed structure and formation energy", "method": {"name": "r²SCAN", "program": "dft", "known_error": "On magnetic metals in our tests, it missed measured formation enthalpies by 0.08 eV per atom and volumes by 2% on average. Its competing phases and elements may have used any of our builds. Put on one zero, their energies agreed within 0.13 meV per atom in nine of ten, but about one magnetic run in fifty ended in another state."}, "notes": ["A learned potential took the relaxation's first steps, and DFT finished it. No distortion of lower symmetry was looked for, except any that an order of spins or orbitals brings, so the crystal may be unstable against one.", "The hull is built from a list of measured and predicted phases of these elements, in the same method. Most of those were relaxed by a learned potential and then loosely by DFT, which in a few left the potential's cell as it was.", "In our tests the cohesive energies of 22 transition metals missed by 0.4 eV per atom on average, and a compound carries its elements' errors in proportion.", "The states at the Fermi level are averaged over about 0.1 eV.", "A label such as Pd1 counts that element's sites, in the structure's order.", "Our list of phases has no other structure of this formula, so none was compared.", "r²SCAN puts the magnetic metals Cr, Fe and Co too low in energy beside many of their compounds, so one that has been made can seem unstable, most of all where that element is among its competing phases. In our tests, the formation energies of CoSb, Co₂P, Zr₂Co, HfCo₂, FeGe, FeSi and Cr₃Si lay about 0.1 to 0.2 eV per atom above measured ones, but those of Pt's alloys with Cr or Fe (CrPt₃, FePt, FePt₃ and Fe₃Pt) lay about as far below.", "r²SCAN can give a metal moments that are too large, or that the real one lacks, and can choose the wrong order."], "structure": {"cell": {"a": 4.272, "c": 6.067}, "sites": [["Ti", "2g", 0, 0.5, 0.2493], ["Fe", "1a", 0, 0, 0], ["Ni", "1c", 0.5, 0.5, 0.5], ["Pd", "1b", 0.5, 0.5, 0], ["Pd", "1d", 0, 0, 0.5], ["Al", "2g", 0, 0.5, 0.7501]], "relaxed_in": "r²SCAN", "before_relaxation": {"source": "a calculated one from the Open Quantum Materials Database", "space_group": "P-4m2", "cell": {"a": 4.288, "c": 6.073}, "sites": [["Ti", "2g", 0, 0.5, 0.2481], ["Fe", "1a", 0, 0, 0], ["Ni", "1c", 0.5, 0.5, 0.5], ["Pd", "1b", 0.5, 0.5, 0], ["Pd", "1d", 0, 0, 0.5], ["Al", "2g", 0, 0.5, 0.7503]]}}, "values": {"formation_energy_eV_per_atom": -0.615, "energy_above_hull_meV_per_atom": 26, "cohesive_energy_eV_per_atom": 4.87, "band_gap_eV": 0.0, "states_at_fermi_level_per_eV_per_atom": 0.55, "unenhanced_sommerfeld_coefficient_mJ_per_K2_per_mol_of_atoms": 1.3, "density_g_per_cm3": 7.16, "volume_Å3_per_atom": 13.84, "magnetic_order": "antiferromagnetic", "kind_of_order_is_decided_in_this_method": true, "net_moment_μB_per_formula_unit": 0.0, "dimensions_of_bonding": 3, "is_polar": false, "nearest_neighbours_Å": {"Fe–Al": 2.62, "Ni–Al": 2.62, "Pd–Al": 2.62, "Ti–Fe": 2.62, "Ti–Pd": 2.62}, "neighbours": {"Ti": "2 Fe at 2.62 Å, 4 Pd at 2.62 Å, 2 Ni at 2.62 Å and 6 Al (4 at 3.02, 1 at 3.03 and 1 at 3.04 Å)", "Fe": "4 Ti at 2.62 Å, 4 Al at 2.62 Å and 6 Pd (4 at 3.02 and 2 at 3.03 Å)", "Ni": "4 Al at 2.62 Å, 4 Ti at 2.62 Å and 6 Pd (4 at 3.02 and 2 at 3.03 Å)", "Pd1": "4 Ti at 2.62 Å, 4 Al at 2.62 Å, 4 Fe at 3.02 Å and 2 Ni at 3.03 Å", "Pd2": "4 Al at 2.62 Å, 4 Ti at 2.62 Å, 4 Ni at 3.02 Å and 2 Fe at 3.03 Å", "Al": "2 Fe at 2.62 Å, 4 Pd at 2.62 Å, 2 Ni at 2.62 Å and 6 Ti (4 at 3.02, 1 at 3.03 and 1 at 3.04 Å)"}, "lowest_mixture_of_other_formulas": [{"formula": "PdAl", "space_group": "P2_13", "share_of_atoms": 0.25, "formation_energy_eV_per_atom": -0.926, "structure_is_from": "the Materials Project"}, {"formula": "TiFe", "space_group": "Pm-3m", "share_of_atoms": 0.25, "formation_energy_eV_per_atom": -0.228, "structure_is_from": "the Materials Project"}, {"formula": "Ni2TiAl", "space_group": "Fm-3m", "share_of_atoms": 0.25, "formation_energy_eV_per_atom": -0.636, "structure_is_from": "the Materials Project"}, {"formula": "Pd2TiAl", "space_group": "Fm-3m", "share_of_atoms": 0.25, "formation_energy_eV_per_atom": -0.774, "structure_is_from": "the Materials Project"}], "energy_above_that_mixture_meV_per_atom": 26}, "notes_on_the_results": {"notes": ["The formation energy is relative to ω-Ti (lower in r²SCAN than its usual form), ferromagnetic bcc Fe, ferromagnetic fcc Ni, fcc Pd (ferromagnetic in r²SCAN, unlike the real metal; the moments lower that metal by about 10 meV per Pd atom) and fcc Al."]}, "run_times": {"relaxation_and_ground_state": ["The learned potential PET-OMat, first guess at the structure, which DFT may not use (8 atoms): 8 s on 4 vCPUs (AMD EPYC).", "r²SCAN single point, 11 runs: from 7 s (8 atoms, 256 k-points, light settings) to 38 s (16 atoms, 128 k-points, spin-polarised, light settings) on 4 vCPUs (AMD EPYC), summing to 4.6 min.", "r²SCAN single point, 2 runs (16 atoms, spin-polarised): 22 s (128 k-points, light settings) and 28 s (392 k-points) on 16 vCPUs (AMD EPYC).", "r²SCAN relaxation (8 atoms, 360 k-points, spin-polarised, 4 steps): 14 s on 16 vCPUs (AMD EPYC).", "r²SCAN single point (8 atoms, 256 k-points, spin-polarised, light settings): 50 s on 4 vCPUs (AMD EPYC).", "r²SCAN single point with band energies (16 atoms, 392 k-points, bands at 113 k-points, spin-polarised): 35 s on 16 vCPUs (AMD EPYC).", "Together these used 49 vCPU-minutes."]}}